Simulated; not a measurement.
{"formula": "La2ScInO6", "space_group": "P2_1/c", "property": "lattice thermal conductivity", "of": {"temperature_K": 300}, "method": {"name": "the phonons' Boltzmann equation with three-phonon, four-phonon and isotope scattering, and wave-like tunnelling between branches, on forces from r²SCAN", "program": "The DFT code, phono3py 4.13 and FourPhonon 1.3, with our own scripts for the force constants", "known_error": "In our test of r²SCAN near 300 K on 44 crystals that are bonded in three dimensions, it lay typically 13% above single crystals' measured values and 50% above polycrystals', and one in ten was off by a factor of 2."}, "notes": ["The crystal is taken as perfectly ordered, and any mixing of its elements on one kind of site, as in a solid solution, would usually lower the conductivity, and greatly if their masses differ widely.", "The conductivity is a mean over directions, for the perfect lattice as it is at 0 K, whether or not that survives to this temperature.", "The force constants were fitted to the forces in 70 randomly displaced supercells, with Born charges found by perturbation theory with r²SCAN.", "The strongest bonds set the cubic forces' share, which says little of a loosely held atom.", "The carriers' medians are weighted by the heat that each mode carries, and that of the free path needn't be the product of the other two. These medians follow whichever modes still carry the heat, so more scattering can raise them.", "Branches are counted from the lowest at each wavevector.", "The phonons' mesh has 315 wavevectors, and a listed mode's share of the heat is that of all its equivalent wavevectors together. The modes nearest Γ also stand for the longer waves that the mesh misses, so their shares, and those of the lowest frequencies, depend on the mesh.", "Tunnelling between branches is in the conductivity, and is left out of the shares of the heat and of the medians.", "Wavevectors q are in the reciprocal axes of the conventional cell.", "The remaining notes are on the crystal's structure and ground state.", "The gap in r²SCAN is typically 20 to 30% too narrow, by our tests."], "structure": {"cell": {"a": 5.706, "b": 5.872, "c": 9.969, "beta": 124.92}, "sites": [["La", "4e", 0.2638, 0.0488, 0.7507], ["Sc", "2a", 0, 0, 0], ["In", "2d", 0.5, 0, 0.5], ["O", "4e", 0.1403, 0.0385, 0.2457], ["O", "4e", 0.2536, 0.7056, 0.0574], ["O", "4e", 0.3504, 0.1971, 0.0545]], "relaxed_in": "r²SCAN", "starting_structure": "a calculated one from the Alexandria database"}, "values": {"conductivity_W_per_m_K": 4.1, "conductivity_by_axis_W_per_m_K": {"a": 4.2, "b": 3.7, "c": 4.2}, "isotopically_pure_conductivity_W_per_m_K": 4.1, "conductivity_in_100_nm_grains_W_per_m_K": 2.7, "conductivity_by_axis_within_one_100_nm_grain_W_per_m_K": {"a": 2.7, "b": 2.5, "c": 2.7}, "frequency_below_which_heat_is_carried_in_100_nm_grains_cm-1": {"50%": 67, "90%": 185}, "percent_of_heat_by_the_lowest_three_branches_in_100_nm_grains": 67, "lattice_thermal_diffusivity_mm2_per_s": 1.6, "isochoric_heat_capacity_MJ_per_m3_K": 2.49, "heat_carriers": {"median_free_path_nm": 58, "median_speed_km_per_s": 3.0, "median_lifetime_ps": 14, "percent_of_heat_capacity_that_carries_half_the_heat": 0.37}, "frequency_below_which_heat_is_carried_cm-1": {"50%": 50, "90%": 154}, "percent_of_heat_by_frequency_cm-1": {"0 to 50": 52, "50 to 75": 24, "75 to 100": 8, "100 to 125": 3, "125 to 150": 3, "150 to 175": 4, "175 to 200": 1, "200 to 225": 1, "225 to 250": 1, "over 250": 4}, "percent_of_heat_by_branch": {"1": 24, "2": 27, "3": 29, "4": 2, "5": 1, "6": 0, "7 to 60": 17}, "modes_that_carry_the_most_heat": [{"branch": 3, "at": "q = (1/9, 0, −1/45)", "equivalent_wavevectors": 2, "frequency_cm-1": 47, "speed_km_per_s": 6.1, "lifetime_ps": 36, "percent_of_heat": 5.9}, {"branch": 3, "at": "q = (1/9, 0, −2/9)", "equivalent_wavevectors": 2, "frequency_cm-1": 49, "speed_km_per_s": 6.0, "lifetime_ps": 27, "percent_of_heat": 4.4}, {"branch": 3, "at": "q = (0, 1/7, 0)", "equivalent_wavevectors": 2, "frequency_cm-1": 48, "speed_km_per_s": 5.4, "lifetime_ps": 24, "percent_of_heat": 3.7}, {"branch": 3, "at": "q = (0, 0, 1/5)", "equivalent_wavevectors": 2, "frequency_cm-1": 49, "speed_km_per_s": 5.6, "lifetime_ps": 23, "percent_of_heat": 3.3}, {"branch": 2, "at": "q = (0, 1/7, 0)", "equivalent_wavevectors": 2, "frequency_cm-1": 30, "speed_km_per_s": 3.6, "lifetime_ps": 46, "percent_of_heat": 3.1}, {"branch": 3, "at": "q = (0, 1/7, 1/5)", "equivalent_wavevectors": 4, "frequency_cm-1": 71, "speed_km_per_s": 5.4, "lifetime_ps": 12, "percent_of_heat": 2.9}, {"branch": 1, "at": "q = (0, 0, 1/5)", "equivalent_wavevectors": 2, "frequency_cm-1": 28, "speed_km_per_s": 3.3, "lifetime_ps": 55, "percent_of_heat": 2.8}, {"branch": 3, "at": "q = (1/9, 1/7, −2/9)", "equivalent_wavevectors": 4, "frequency_cm-1": 70, "speed_km_per_s": 5.5, "lifetime_ps": 10, "percent_of_heat": 2.6}], "heat_capacity_weighted_anharmonic_linewidth_percent_of_frequency": 2.7, "cubic_forces_at_classical_thermal_displacements_percent_of_harmonic": 15, "four_phonon_percent_of_heat_carrying_phonons_scattering": 7, "tunnelling_percent_of_conductivity": 10}, "ground_state": {"method": "r²SCAN", "program": "dft", "energy_above_hull_meV_per_atom": 0, "magnetic_order": "none"}, "notes_on_the_results": {"notes": ["The conductivity would be 7% higher without four-phonon scattering, and unchanged in the relaxation-time approximation.", "Our own correction for the longest sound waves, which phono3py's mesh samples poorly, gives 19% of the conductivity.", "The grains' walls are taken to scatter every phonon. The conductivity in grains includes 0.41 W/(m K) of tunnelling, which was calculated again with the walls' scattering added to the modes' widths. The values by axis within one grain include tunnelling.", "Tunnelling isn't calculated again for the mean values without four-phonon scattering and with one isotope of each element, but is held at 0.41 W/(m K).", "By the fitted force constants, the lowest optical mode at Γ is 85 cm⁻¹, with 78% of its kinetic energy on La and 11% on O; and the lowest mode of the waves that double the cell, at q = (0, 0, 1/2), is 64 cm⁻¹, moving the atoms mostly along a, with 59% of its kinetic energy on La, 20% on In and 15% on O. A mode can be low because its atoms are heavy, so these shares needn't show which atom is held most loosely.", "A separate calculation of its harmonic spectrum, by frozen waves, found no imaginary mode at its own wavevectors."]}, "run_times": {"this_property": ["Drawing of randomly displaced supercells: 2 s on 4 vCPUs (AMD EPYC).", "r²SCAN single point, 74 runs: from 8 s (60 atoms, 2×2×2 k-mesh) to 36 s (100 atoms, 9 k-points) on 16 vCPUs, summing to 21 min.", "r²SCAN DFPT permittivity and Born charges with their ground state (20 atoms, 36 k-points, further k-points of its own for the field's response): 19 s on 16 vCPUs (AMD EPYC).", "phono3py and FourPhonon, phonon Boltzmann transport with three-phonon scattering and randomly sampled four-phonon processes, after a fit of force constants to given forces (20 atoms, 315 three-phonon q-points): 8.0 min on 16 vCPUs (AMD EPYC).", "Together these used 7.7 vCPU-hours."]}}